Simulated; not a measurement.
{"formula": "K2Ti(IO3)6", "space_group": "R-3", "property": "elastic stiffness", "method": {"name": "r²SCAN, from the stresses under strains of about 1% with the atoms relaxed, at 0 K", "program": "dft", "known_error": "In our tests of r²SCAN on semiconductors and insulators without moments, the bulk modulus was typically 6% from the measured one (167 crystals), and the shear modulus 4%, mostly too high (57)."}, "notes": ["The constants are the independent ones, in Voigt's notation, with x along a and y in the plane of a and b.", "The first three moduli are a polycrystal's, as Hill's means of Reuss's and Voigt's bounds, and they give the sound speeds and the Debye temperature. The hydrostatic bulk modulus is a single crystal's, in the limit of zero pressure. The minimum conductivity is Cahill's estimate of what vibrations alone would carry in the same solid fully disordered, at high temperature, and isn't the crystal's.", "An elastically stable crystal can still have unstable vibrations.", "The values leave out spin–orbit coupling.", "The remaining notes are on the crystal's structure and ground state.", "In a wide-gap oxide of Ti, V, Nb, Ta, Mo or W, the gap in r²SCAN is typically 0 to 15% below the measured edge of absorption, by our tests."], "structure": {"cell": {"a": 11.293, "c": 11.373}, "sites": [["K", "6c", 0, 0, 0.3243], ["Ti", "3a", 0, 0, 0], ["I", "18f", 0.0152, 0.4014, 0.7768], ["O", "18f", 0.0513, 0.5737, 0.3601], ["O", "18f", 0.0688, 0.5448, 0.1186], ["O", "18f", 0.0637, 0.1578, 0.1044]], "relaxed_in": "r²SCAN", "starting_structure": "a measured one from the Crystallography Open Database"}, "values": {"bulk_modulus_GPa": 28.5, "shear_modulus_GPa": 22.7, "young_modulus_GPa": 53.7, "poisson_ratio": 0.19, "elastically_stable": true, "elastic_constants_GPa": {"C11": 66.7, "C12": 19.5, "C13": 7.5, "C33": 56.8, "C44": 21.9, "C14": 1.7, "C15": 7.3}, "density_g_per_cm3": 4.66, "hydrostatic_bulk_modulus_GPa": 28.1, "bulk_modulus_bounds_GPa": [28.1, 28.8], "shear_modulus_bounds_GPa": [21.4, 23.9], "universal_anisotropy_index": 0.59, "bulk_over_shear_modulus": 1.26, "young_moduli_along_x_y_z_GPa": [56.1, 56.1, 55.5], "linear_compressibilities_along_x_y_z_per_TPa": [10.3, 10.3, 14.9], "longitudinal_sound_speed_km_per_s": 3.55, "transverse_sound_speed_km_per_s": 2.2, "mean_sound_speed_km_per_s": 2.43, "debye_temperature_K": 290, "minimum_lattice_thermal_conductivity_W_per_m_K": 0.71}, "measured": ["Measured: density 4.69 g/cm³ (calculated from X-ray cell, X-ray diffraction)."], "ground_state": {"method": "r²SCAN", "program": "dft", "energy_above_hull_meV_per_atom": 0, "magnetic_order": "none"}, "run_times": {"this_property": ["r²SCAN relaxation in a fixed cell for the elastic constants, 5 runs (27 atoms, 54 k-points): from 13 s (4 steps) to 48 s (6 steps) on 16 vCPUs (AMD EPYC), summing to 3.0 min."]}}